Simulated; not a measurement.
{"formula": "C11H7BF9N3", "space_group": "P2_1", "property": "band gap", "method": {"name": "HSE06, without phonons or spin–orbit coupling, but for the values that name the coupling", "program": "dft", "known_error": "In our tests on crystals of molecules or rare-gas atoms, HSE06's gap was 2 to 4.6 eV narrower than our G₀W₀'s and 3.8 narrower than one measured band gap, though 0.3 above one edge of absorption."}, "notes": ["Coordinates of k are in the reciprocal axes of the conventional cell."], "structure": {"cell": {"a": 8.043, "b": 7.603, "c": 10.55, "beta": 101.12}, "sites": [["C", "2a", -0.0027, 0, 0.2287], ["C", "2a", 0.0153, 0.6609, 0.8343], ["C", "2a", 0.0527, 0.3109, 0.2297], ["C", "2a", 0.08, 0.9896, 0.3561], ["C", "2a", 0.1325, 0.3007, 0.3579], ["C", "2a", 0.1479, 0.1399, 0.4218], ["C", "2a", 0.3069, 0.0676, 0.7452], ["C", "2a", 0.3462, 0.0158, 0.883], ["C", "2a", 0.4, 0.1913, 0.5869], ["C", "2a", 0.4161, 0.6787, 0.1811], ["C", "2a", 0.4595, 0.5455, 0.0819], ["H", "2a", 0.2781, 0.0993, 0.9401], ["H", "2a", 0.2982, 0.65, 0.2131], ["H", "2a", 0.3109, 0.8797, 0.8961], ["H", "2a", 0.4145, 0.8151, 0.1487], ["H", "2a", 0.3943, 0.4219, 0.0913], ["H", "2a", 0.421, 0.5926, -0.0166], ["H", "2a", 0.4743, 0.255, 0.5257], ["B", "2a", 0.503, 0.6334, 0.7243], ["N", "2a", 0.182, 0.0496, 0.6472], ["N", "2a", 0.2436, 0.1284, 0.5481], ["N", "2a", 0.4399, 0.1558, 0.7117], ["F", "2a", 0.0419, 0.4638, 0.1673], ["F", "2a", 0.0678, 0.3566, 0.8343], ["F", "2a", 0.0929, 0.6713, 0.9573], ["F", "2a", 0.1004, 0.8336, 0.4138], ["F", "2a", 0.1978, 0.4452, 0.4186], ["F", "2a", 0.346, 0.5969, 0.7557], ["F", "2a", 0.3709, 0.1309, 0.1637], ["F", "2a", 0.4588, 0.0063, 0.3624], ["F", "2a", 0.5005, 0.7997, 0.6654]], "relaxed_in": "r²SCAN+rVV10", "starting_structure": "a measured one from the Crystallography Open Database"}, "values": {"band_gap_eV": 5.1, "gap_type": "direct", "valence_top_at": "Γ", "conduction_bottom_at": "Γ", "least_direct_gap_eV": 5.1, "band_gap_with_spin_orbit_eV": 5.1}, "ground_state": {"method": "r²SCAN+rVV10", "program": "dft", "energy_above_hull_meV_per_atom": 293, "band_gap_eV": 4.14, "magnetic_order": "none"}, "notes_on_the_results": {"notes": ["The valence bands are as high at a point near k = (0.5, 0.25, 0), to within 0.01 eV.", "Spin–orbit coupling doesn't change the gap in r²SCAN on this structure, and so is taken not to change HSE06's.", "The remaining notes are on the crystal's structure and ground state.", "Its volume ends 5% smaller than in the measured structure from which it began. The calculation leaves out thermal and zero-point expansion."]}, "run_times": {"this_property": ["HSE06 single point with band energies (62 atoms, 12 k-points, bands at 7 k-points): 77 s on 16 vCPUs (Intel Xeon).", "r²SCAN single point, 2 runs (62 atoms): 15 s (18 k-points) and 16 s (60 k-points) on 16 vCPUs.", "r²SCAN single point with band energies, 2 runs (62 atoms, 18 k-points): 12 s (bands at 20 k-points) and 43 s (bands at 45 k-points) on 16 vCPUs.", "r²SCAN+SOC single point with band energies (62 atoms, 18 k-points, with a search for the band edges over many further k-points): 2.0 min on 16 vCPUs (AMD EPYC).", "Together these used 76 vCPU-minutes.", "Of these, the runs added for a study of the band edges with spin–orbit coupling (methods run: r²SCAN, r²SCAN+SOC) used 55 vCPU-minutes.", "A calculation may also rest on runs that weren't added for it."]}}